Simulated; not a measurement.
{"formula": "PbF2", "space_group": "Fm-3m", "property": "sound speeds, the Debye temperature, and rough estimates of the thermal conductivity", "method": {"name": "Christoffel's equation for sound, starting from the crystal as relaxed in PBE+D3", "program": "dft", "run_in": "PBE+D3", "by_quantity": ["Debye temperature, longitudinal speed of sound, transverse speed of sound: PBE+D3, from the elastic constants"], "in_general": "The elastic constants, from strained cells in the ground state's own method, give the speeds and the Debye temperature. Cahill's model gives the conductivity of a glass, and Slack's formula a rough one for the crystal, with no scattering calculated and the anharmonicity guessed from Poisson's ratio. In our test on 51 measured crystals, with r²SCAN's elastic constants, Slack's was typically off by a factor of 2.6, either way. The ground state's own program gives the stresses. Our own scripts fit the elastic constants to them, and apply the published formulas."}, "structure": {"cell": {"a": 5.963}, "sites": [["Pb", "4a", 0, 0, 0], ["F", "8c", 0.25, 0.25, 0.25]], "relaxed_in": "PBE+D3", "starting_structure": "a measured one from the Crystallography Open Database"}, "values": {"longitudinal_sound_speed_of_a_polycrystal_in_km/s": 3.62, "shear_sound_speed_of_a_polycrystal_in_km/s": 1.73, "Debye_mean_of_the_sound_speeds_in_km/s": 1.94, "highest_sound_speed_in_any_direction_in_km/s": 3.7, "lowest_sound_speed_in_any_direction_in_km/s": 1.65, "acoustic_impedance_of_a_polycrystal_in_MRayl": 27.8, "Debye_temperature_from_the_elastic_constants_in_K": 222, "least_lattice_thermal_conductivity_at_300_K_by_Cahill's_model_in_W/(m_K)": 0.55, "lattice_thermal_conductivity_at_300_K_by_Slack's_formula_in_W/(m_K)": 2.4}, "notes_on_the_results": {"notes": ["Sound, from the elastic constants by the DFT code's PBE+D3: in a polycrystal 3.62 km/s lengthwise and 1.73 in shear, from a bulk modulus of 70.1 GPa, a shear modulus of 22.9 GPa and a density of 7.68 g/cm³. Its acoustic impedance is 27.8 MRayl.", "The three waves' speeds in km/s are 3.70, 1.65 and 1.65 along a. Over all directions they range from 1.65 to 3.70.", "Debye temperature: 222 K, from a mean speed of 1.94 km/s, which is over the single crystal's directions and weights the slowest waves most.", "Cahill's model gives 0.55 W/(m K) at 300 K for the conductivity that its lattice would have as a glass, which is roughly the least that it could have.", "Slack's formula gives 2.4 W/(m K) at 300 K, for 3 atoms in the primitive cell and a Grüneisen parameter of 2.15, which is only guessed from Poisson's ratio, 0.35. No scattering of phonons was calculated."]}, "run_times": {"this_calculation": ["PBE+D3 relaxation in a fixed cell for the elastic constants, 2 runs (3 atoms, 7×7×7 k-mesh, 3 steps): 5 s each on 4 vCPUs (Intel Xeon)."]}}